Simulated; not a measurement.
{"formula": "SrSO4", "space_group": "Pnma", "property": "Bader charges", "method": {"name": "r²SCAN, with Bader's analysis of the density", "program": "our DFT code", "known_error": "In our tests on over 100 crystals, our DFT code's and VASP's mean charges of an element differed by 0.01 e in the median, and by about 0.3 e at most, in perchlorates, where our DFT code's match a calculation with all the electrons."}, "notes": ["A Bader charge is not an oxidation state: in a salt it's usually smaller, and in an alloy it also counts how the atoms share the space.", "Our own script averages the atoms' charges, and gives any maximum of the density on a bond between two like atoms of a non-metal or metalloid to those atoms.", "The remaining notes are on the crystal's structure and ground state.", "The gap in r²SCAN is typically 20 to 30% too narrow, by our tests."], "values": {"mean_charges_e": {"Sr": 1.74, "S": 4.08, "O": -1.45}, "mean_basin_volumes_Å3": {"Sr": 16.6, "S": 3.3, "O": 14.3}}, "structure": {"cell": {"a": 8.361, "b": 5.353, "c": 6.884}, "sites": [["Sr", "4c", 0.1838, 0.25, 0.1572], ["S", "4c", 0.0629, 0.25, 0.6842], ["O", "4c", 0.1952, 0.25, 0.5421], ["O", "4c", 0.4057, 0.25, 0.9095], ["O", "8d", 0.0781, 0.0249, 0.8104]], "relaxed_in": "r²SCAN", "starting_structure": "a measured one from the Crystallography Open Database"}, "ground_state": {"method": "r²SCAN", "program": "our DFT code", "energy_above_hull_meV_per_atom": 0, "magnetic_order": "none"}, "run_times": {"this_property": ["Our DFT code, r²SCAN single point with Bader charges (24 atoms, 120 k-points): 21 s on 4 vCPUs (AMD EPYC)."]}}